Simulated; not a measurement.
{"formula": "ScMnSi2", "space_group": "Pbam", "property": "orbital make-up of the electronic states", "method": {"name": "r²SCAN, with Löwdin's projections of the states", "program": "our DFT code", "known_error": "In our tests on 61 crystals, our DFT code and VASP agreed within 0.05 eV on a centre and 1 point on a share nine times in ten, but another choice of orbitals often changes a share by 10 to 60% of itself, and typically moves a centre by 0.1 eV, or by 0.3 for an early metal's d and 0.7 for a metal's p."}, "notes": ["Our DFT code projects the states on free atoms' orbitals, made orthogonal by Löwdin's method, and our own script averages over energy, so counts and shares are approximate.", "A shell's centre is the mean energy of the middle 80% of its filled states, over all its element's atoms, and its marks are the means around their 10% and 90% points. Its count includes its share of the bonds, so a formally empty shell has one too.", "Energies are from the Fermi level, and states are counted down to −12 eV, or −17 for Sc 3d and Si 3p. A shell may have gaps between its marks, so its centre is a mean and needn't be a level. Weight in a distant band can pull a mark far out, and the centre too.", "Densities of states are of both spins, and are converged to about 5%, except beside narrow peaks and in dips. Those at the Fermi level are averaged over about 0.1 eV, so beside a steep edge they take in its tail.", "The rest of the states lies in shells that aren't named, such as most elements' outer s, or in no orbital, as between the atoms. Most metals' empty p shells aren't projected on, so their neighbours' counts and shares take in part of that weight.", "The d shell of Sc is wide enough to take in part of the neighbours' states, so its weight in the filled states and at the Fermi level can be too high.", "The remaining notes are on the crystal's structure and ground state.", "r²SCAN can give a metal moments that are too large, or that the real one lacks, and can choose the wrong order."], "values": {"filled_shells": {"Sc 3d": {"electrons_per_atom": 2.0, "centre_eV": -2.17, "lower_mark_eV": -6.5, "upper_mark_eV": -0.4}, "Mn 3d": {"electrons_per_atom": 5.9, "centre_eV": -2.28, "lower_mark_eV": -4.4, "upper_mark_eV": -0.6}, "Si 3p": {"electrons_per_atom": 3.0, "centre_eV": -3.44, "lower_mark_eV": -7.6, "upper_mark_eV": -1.1}}, "states_at_the_fermi_level_per_eV_per_atom": 0.29, "mean_states_per_eV_per_atom_in_ranges_from_the_fermi_level": {"−1.5 to 0 eV": 0.64, "−0.3 to 0 eV": 0.49, "0 to 0.3 eV": 0.35, "0 to 1.5 eV": 0.53}, "shares_at_the_fermi_level_percent": {"Mn 3d": 44, "Sc 3d": 29, "Si 3p": 17, "the rest": 10}, "states_at_the_fermi_level_per_eV_per_atom_of_its_element": {"Sc 3d": 0.34, "Mn 3d": 0.5, "Si 3p": 0.1}}, "structure": {"cell": {"a": 9.161, "b": 9.865, "c": 7.885}, "sites": [["Sc", "4g", 0.1657, 0.1772, 0], ["Sc", "8i", 0.174, 0.4514, 0.2466], ["Mn", "4e", 0, 0, 0.2411], ["Mn", "8i", 0.0832, 0.7471, 0.2529], ["Si", "4g", 0.0397, 0.6186, 0], ["Si", "4g", 0.1278, 0.8892, 0], ["Si", "4h", 0.0402, 0.6165, 0.5], ["Si", "4h", 0.1023, 0.9035, 0.5], ["Si", "8i", 0.1624, 0.1785, 0.3493]], "relaxed_in": "r²SCAN", "starting_structure": "a calculated one from the Materials Project"}, "ground_state": {"method": "r²SCAN", "program": "our DFT code", "energy_above_hull_meV_per_atom": 7, "magnetic_order": "antiferromagnetic"}, "notes_on_the_results": {"notes": ["Within 1.5 eV of the Fermi level the density of states, per eV and atom and averaged over about 0.1 eV, is highest (0.83) at −1.20 eV. Within 1.5 eV of the Fermi level it is lowest (0.27) at +0.05 eV."]}, "run_times": {"this_property": ["Our DFT code, r²SCAN single point with density of states (96 atoms, 48 k-points, 245-point k-mesh for the density of states, spin-polarised): 18 min on 16 vCPUs (AMD EPYC)."]}}